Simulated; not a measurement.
{"property": "adsorption energy", "adsorbate": "SiBr4", "adsorbate_name": "silicon tetrabromide", "adsorbate_formula": "Br4Si", "surface": "bare NiSi(010), in the setting Pnma, whose b is the shortest axis", "series": ["Adsorption of the compounds SiX4 on bare NiSi(010), in the setting Pnma, whose b is the shortest axis, changing the ligands", "Adsorption of SiBr4 on bare silicides and aluminides, changing the compound"], "definition": "The energy of the slab with one adsorbate, less those of the relaxed clean slab and the free adsorbate, so that a negative one means binding. It has no zero-point, thermal or spin–orbit term.", "method": "Plane-wave PAW DFT, with a dipole correction and Gaussian smearing of 0.2 eV, extrapolated to none. r²SCAN+rVV10 relaxed the slabs at a cutoff of 570 eV with a shifted 2×2 mesh, and their energies are single points with a shifted 3×3 mesh. rev-vdW-DF2 and vdW-DF2 each relaxed the lowest structure and its references again, with no search of its own (so a looser form may be lower in it) and with the slab scaled to its own lattice, at 510 eV (570 for vdW-DF2). The free adsorbate is in a box, at Γ with 0.01 eV of smearing. The DFT code's cutoffs are the middle of a smooth edge, and its single points have its search for lower electronic states. The slab's runs have no spin.", "slab": "The slab was cut from the bulk crystal, with 5 atomic layers. The lowest 2 are held at the bulk's places. Its cell has 40 Ni and 40 Si, and one adsorbate on one side, which is 0.89 per nm².", "search": "The learned potential PET-MAD with D3 and another learned potential proposed poses from 208 starts and 48 further moves. DFT took a few steps in 12 trials, and went on to relax 4. The search was for the whole molecule, and didn't look for its reactions, whose products may lie much lower. Starts were put in contact, so a barrier may lie between the gas and a structure here.", "known_errors": "This sort of face wasn't checked against measurements. On others r²SCAN+rVV10 mostly bound small adsorbates too strongly, with mean errors of 23% for atoms, radicals and CO on bare metals, 31% for other molecules there and 41% on bare conducting compounds. Against the RPA on its own structures, on Cu, Ru, Mo and TiN, r²SCAN+rVV10 bound molecules more strongly by 0.42 eV on average (44%, in 38 cases), and atoms and radicals by 0.45 eV (12%, in 17). rev-vdW-DF2 did so by 21% and 13%. In 70 random cases, two searches that were at least as thorough as this one differed by over 0.05 eV in five (by up to 1.2 eV, or about 50%), and in a sixth only one of them found a minimum with the molecule whole. So a lower structure is missed in a few per cent or more. In 25 cases, 1.3 to 2 times the area moved the energy by 0.02 eV on average (1%), and 0.19 at most. On ten metallic faces two more held layers moved CO's and O's energies by 0.06 eV on average (2%), and by 0.13 at most.", "notes": ["This five-layer slab takes a (1×2) distortion of up to 0.5 Å, which is calculated and not a measured one, and an adsorbate can change it.", "The energies here count from a higher, metastable form."], "doubts": ["Some of these results are doubtful; see the notes after them."], "adsorption_energy_eV": {"r²SCAN+rVV10": -0.81, "rev-vdW-DF2": -0.69, "vdW-DF2": -0.47}, "agreement": "The 3 functionals agree on the sign. They span 0.34 eV, or 42% of r²SCAN+rVV10's value.", "lower_product_from_another_start": {"about": "So in r²SCAN+rVV10 the whole adsorbate is at best metastable. The barrier to this wasn't calculated and may be high, and other products may lie lower.", "binding": "It is split into Br3Si (bonded to the surface's Ni and Si) and Br (bonded to the surface's Si). Within the adsorbate 1 Br–Si bond opened.", "energy_from_the_same_zero_eV": {"r²SCAN+rVV10": -2.57, "rev-vdW-DF2": null, "vdW-DF2": -1.55}, "why_null": {"rev-vdW-DF2": "In that functional the slab distorted far from the adsorbate, so its energy isn't that of binding alone."}}, "log10_of_the_desorption_rate_per_s": {"about": "Only an estimate, which takes the binding energy for the barrier. Its prefactor of 1e16 per second is assumed, and could be off by two or three powers of ten. Each 0.1 eV of error in the energy is about another, and r²SCAN+rVV10 mostly binds too strongly, so the true rate is probably higher, and may lie outside the range. A reaction may come first.", "150 °C": {"r²SCAN+rVV10": 6, "range_over_the_functionals": [6, 10]}, "300 °C": {"r²SCAN+rVV10": 9, "range_over_the_functionals": [9, 12]}}, "in_r²SCAN+rVV10": {"geometry": {"about": "A bond here is a distance within 0.4 Å of the sum of two covalent radii, or 0.3 Å with H.", "binding": "1 of its Br is bonded to 1 Ni of the surface.", "bonds_to_the_surface": {"adsorbate Br (which had bonds to 1 Si) to surface Ni": {"ang": [2.57], "bond_index_ICOBI": [0.14]}}, "height_of_its_lowest_Br_over_the_outermost_Ni_and_Si_ang": 2.6, "its_most_changed_bonds_free_and_adsorbed_ang": {"Br–Si": [[2.194, 2.241], [2.194, 2.213], [2.194, 2.185], [2.194, 2.191]]}, "largest_move_in_the_slab_but_for_H_ang": {"Ni": 0.19}, "shortest_distance_to_its_periodic_images_ang": 7.13}, "parts_of_the_energy_eV": {"straining_the_slab": 0.08, "straining_the_adsorbate": 0.02, "joining_the_two_in_those_shapes": -0.91}, "rVV10's_term_within_the_whole_eV": -0.48, "bader_charges_e": {"net_on_the_adsorbate's_atoms": -0.01, "at_its_closest_bonds_before_and_after": {"adsorbate Br (which had bonds to 1 Si)": [-0.68, -0.65], "surface Ni": [-0.53, -0.37]}}, "dipole_of_the_free_adsorbate_debye": 0.01, "work_function_clean_and_covered_eV": [4.81, 4.19], "d_band_centre_of_the_clean_site_from_the_fermi_level_eV": {"Ni": -1.97}, "vibrations": {"about": "Harmonic and unscaled. The slab is fixed but for atoms bonded to the adsorbate (unless 6.5 or more times as heavy as their partner), so some modes are partly the slab's. The zero-point change is with all of it fixed. The adsorbed list has only modes with over 12% of their kinetic energy on the adsorbate, so it may lack the Br–Ni stretching against the surface, in which mostly the slab's lighter atom moves. Modes against the surface are rough, and those under 100 cm⁻¹ aren't listed.", "free_per_cm": [489, 486, 486, 244, 134, 134, 134], "adsorbed_per_cm": [493, 471, 436, 227, 133, 130, 127], "change_of_zero_point_energy_on_adsorption_eV": 0.01}, "other_relaxed_structures": [{"binding": "1 of its Br is bonded to 1 Ni of the surface.", "closest_bonds": ["adsorbate Br (which had bonds to 1 Si) to surface Ni, 2.63 Å"], "energy_from_the_same_zero_eV": -0.74}], "structure": {"about": "In Å, from the slab's nearest atom, with z along the outward normal.", "cell_ang": [[10.179, 0.0, 0.0], [0.0, 11.095, 0.0], [0.0, 0.0, 28.0]], "adsorbate": ["Si 1.23 0.99 3.53", "Br -0.67 0.56 2.42", "Br 2.56 -0.74 3.37", "Br 2.18 2.75 2.58", "Br 0.73 1.43 5.61"], "nearest_atoms_of_the_slab": ["Ni 0.00 0.00 0.00", "Si 1.68 1.46 -0.31", "Ni -2.50 -0.69 -0.25", "Ni 2.60 -0.67 -0.28", "Si 4.25 4.24 -0.15", "Si -0.74 -2.24 -0.20", "Si -3.38 1.49 -0.15", "Ni 2.55 5.66 -0.17", "Si -1.44 0.91 -1.57", "Ni 2.66 3.17 -1.57"]}}, "as_the_other_functionals_relaxed_it": {"rev-vdW-DF2": {"lattice_longer_by_percent": 0.9, "binding": "1 of its Br is bonded to 1 Ni of the surface. Within the slab 3 Ni–Si bonds formed.", "bond_from_its_Br_to_Ni_ang": 2.6, "clean_slab's_largest_move_from_r²SCAN+rVV10's_scaled_one_ang": 0.5}, "vdW-DF2": {"lattice_longer_by_percent": 4.0, "binding": "No atom of it is within bonding distance of the surface, and it has no ordinary hydrogen bond.", "distance_from_its_Br_to_Ni_ang": 3.68, "clean_slab's_largest_move_from_r²SCAN+rVV10's_scaled_one_ang": 0.5}}, "orbital_levels_from_the_vacuum_eV": {"about": "An empty level within 1.2 eV of the vacuum is left out.", "r²SCAN+rVV10": {"free_adsorbate": {"highest_filled": -7.7, "lowest_empty": -2.33}}}, "notes_on_the_results": {"doubts": ["In rev-vdW-DF2 an atom of the slab far from the adsorbate moved by 0.4 Å, so that value may depend on the size of the cell, and compare two forms of the slab."]}, "runs_below": "They are those on the slab with its adsorbate, and any that ran out of memory. The references' had like inputs, and are left out with their warnings. The first steps were stopped after six on purpose, which the DFT code can call a failure.", "run_times": ["relaxations with a learned potential, and not DFT (85 atoms): 18 s on one shared H100.", "search for poses with the learned potential PET-MAD-S 1.6.0 and D3 (85 atoms): 544 s on 16 vCPUs (Intel Xeon).", "r²SCAN+rVV10 first steps from several poses in the DFT code, 4 runs (85 atoms): 224 to 1,795 s each on 8 vCPUs (AMD EPYC, Intel Xeon).", "r²SCAN+rVV10 relaxation, 3 runs (85 atoms): 68 to 214 s each on 8 vCPUs (AMD EPYC, Intel Xeon).", "r²SCAN+rVV10 forces at displaced structures, for vibrations, in the DFT code (85 atoms): 5,374 s on 8 vCPUs (Intel Xeon).", "run in the DFT code that needed more memory: 824 s on 8 vCPUs (Intel Xeon).", "r²SCAN+rVV10 single point (85 atoms): 975 s on 16 vCPUs (Intel Xeon).", "r²SCAN+rVV10 single point, 2 runs (85 atoms): 373 to 676 s each on 8 vCPUs (AMD EPYC, Intel Xeon).", "rev-vdW-DF2 relaxation, 2 runs (85 atoms): 203 to 245 s each on 8 vCPUs (AMD EPYC, Intel Xeon).", "rev-vdW-DF2 single point, 2 runs (85 atoms): 77 to 283 s each on 8 vCPUs (AMD EPYC, Intel Xeon).", "vdW-DF2 relaxation, 2 runs (85 atoms): 250 to 820 s each on 8 vCPUs (AMD EPYC, Intel Xeon).", "vdW-DF2 single point, 2 runs (85 atoms): 108 to 271 s each on 8 vCPUs (AMD EPYC, Intel Xeon)."]}